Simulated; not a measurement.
{"formula": "InRh5S8", "space_group": "F-43m", "property": "band gap", "method": {"name": "HSE06, without phonons or spin–orbit coupling", "program": "dft", "known_error": "In our one test on a magnet of a 4d or 5d metal HSE06's gap was about 2 eV wider than the measured one, and in 44 magnetic insulators of 3d metals it missed by 0.7 eV on average."}, "notes": ["The least direct gap is taken within one spin.", "HSE06 with spin–orbit coupling isn't set up here for magnets.", "Spin–orbit coupling, which is left out, may change this gap.", "The remaining notes are on the crystal's structure and ground state.", "r²SCAN can give a metal moments that are too large, or that the real one lacks, and can choose the wrong order."], "caution": "Some of these results are doubtful; see the notes after them.", "values": {"band_gap_eV": 0.51, "gap_type": "indirect", "valence_top_at": "Γ", "conduction_bottom_at": "X", "least_direct_gap_eV": 0.85, "least_direct_gap_at": "X", "band_gap_with_spin_orbit_eV": null}, "structure": {"cell": {"a": 10.049}, "sites": [["In", "4a", 0, 0, 0], ["Rh", "4c", 0.25, 0.25, 0.25], ["Rh", "16e", 0.6226, 0.6226, 0.6226], ["S", "16e", 0.3865, 0.3865, 0.3865], ["S", "16e", 0.8586, 0.8586, 0.8586]], "relaxed_in": "r²SCAN", "starting_structure": "a calculated one from the Alexandria database"}, "ground_state": {"method": "r²SCAN", "program": "dft", "energy_above_hull_meV_per_atom": 57, "band_gap_eV": 0.0, "magnetic_order": "ferromagnetic"}, "notes_on_the_results": {"notes": ["Both edges belong to the minority spin.", "HSE06 can hold up moments and open a false gap in a compound of a 4d or 5d metal that is really a metal, as many ruthenates and molybdates are.", "The structure was relaxed as a metal's, since r²SCAN leaves it no gap.", "The remaining notes are on the crystal's structure and ground state.", "A distortion to a lower symmetry strains the crystal by up to 1.9% and shifts atoms by up to 0.08 Å, which is averaged out in the structure that is given.", "The ground state's bands, in r²SCAN, touch or overlap only slightly, and that functional can close a real gap.", "The ground state leaves out spin–orbit coupling, which is strong on Rh, and can change or remove the moments, and with them the order and any gap."]}, "run_times": {"this_property": ["HSE06 single point with band energies, 3 runs (14 atoms, 4×4×4 k-mesh, spin-polarised): from 96 s (bands at 5 k-points) to 1.7 min (bands at 10 k-points) on 16 vCPUs (AMD EPYC), summing to 5.0 min.", "PBEsol+U single point, 2 runs (14 atoms, 2×2×2 k-mesh, spin-polarised): 8 to 9 s each on 4 vCPUs (AMD EPYC).", "PBEsol+U search for the lowest filling of the orbitals (14 atoms, 2×2×2 k-mesh, spin-polarised, light settings): 20 s on 4 vCPUs (AMD EPYC).", "Together these used 83 vCPU-minutes."]}}